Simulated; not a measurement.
{"formula": "Sr2MgPd4In3", "space_group": "P-4m2", "property": "Bader charges", "method": {"name": "r²SCAN, with Bader's analysis of the density", "program": "our DFT code", "known_error": "In our tests on over 100 crystals, our DFT code's and VASP's mean charges of an element differed by 0.01 e in the median, and by about 0.3 e at most, in perchlorates, where our DFT code's match a calculation with all the electrons."}, "notes": ["Sites are numbered by element in the order of the structure's list, and are given only where an element's atoms differ by 0.05 e or more.", "A Bader charge is not an oxidation state: in a salt it's usually smaller, and in an alloy it also counts how the atoms share the space.", "Our own script averages the atoms' charges, and gives any maximum of the density on a bond between two like atoms of a non-metal or metalloid to those atoms.", "Electrons between the atoms, as in an electride, count as an atom's unless the density has a maximum there."], "structure": {"cell": {"a": 4.706, "c": 10.507}, "sites": [["Sr", "2g", 0, 0.5, 0.2632], ["Mg", "1a", 0, 0, 0], ["Pd", "1c", 0.5, 0.5, 0.5], ["Pd", "1d", 0, 0, 0.5], ["Pd", "2g", 0, 0.5, 0.8744], ["In", "1b", 0.5, 0.5, 0], ["In", "2g", 0, 0.5, 0.6219]], "relaxed_in": "r²SCAN", "starting_structure": "a calculated one from the Alexandria database"}, "values": {"mean_charges_e": {"Sr": 1.42, "Mg": 1.43, "Pd": -1.19, "In": 0.16}, "charges_of_unlike_sites_e": {"Pd1": -0.84, "Pd2": -0.84, "Pd3": -1.54, "In1": 0.05, "In2": 0.22}, "mean_basin_volumes_Å3": {"Sr": 20.2, "Mg": 8.2, "Pd": 28.5, "In": 23.4}}, "ground_state": {"method": "r²SCAN", "program": "our DFT code", "energy_above_hull_meV_per_atom": 47, "magnetic_order": "none"}, "run_times": {"this_property": ["Our DFT code, r²SCAN single point with Bader charges (10 atoms, 384 k-points): 59 s on 4 vCPUs (AMD EPYC)."]}}